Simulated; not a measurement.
{"formula": "La3Ag3In", "space_group": "C2/m", "property": "Bader charges", "method": {"name": "r²SCAN, with Bader's analysis of the density", "program": "our DFT code", "known_error": "In our tests on over 100 crystals, our DFT code's and VASP's mean charges of an element differed by 0.01 e in the median, and by about 0.3 e at most, in perchlorates, where our DFT code's match a calculation with all the electrons."}, "notes": ["Sites are numbered by element in the order of the structure's list, and are given only where an element's atoms differ by 0.05 e or more.", "A Bader charge is not an oxidation state: in a salt it's usually smaller, and in an alloy it also counts how the atoms share the space.", "Our own script averages the atoms' charges, and gives any maximum of the density on a bond between two like atoms of a non-metal or metalloid to those atoms.", "Electrons between the atoms, as in an electride, count as an atom's unless the density has a maximum there."], "caution": "The crystal's structure or ground state is in some doubt; see the notes after the results.", "values": {"mean_charges_e": {"La": 1.3, "Ag": -1.12, "In": -0.53}, "charges_of_unlike_sites_e": {"La1": 1.38, "La2": 1.25, "La3": 1.26, "Ag1": -0.87, "Ag2": -1.23, "Ag3": -1.25}, "mean_basin_volumes_Å3": {"La": 27.2, "Ag": 29.5, "In": 27.0}}, "structure": {"cell": {"a": 11.545, "b": 4.598, "c": 15.62, "beta": 108.25}, "sites": [["La", "4i", 0.0341, 0, 0.3864], ["La", "4i", 0.1054, 0, 0.9207], ["La", "4i", 0.246, 0, 0.2288], ["Ag", "4i", 0.3724, 0, 0.4588], ["Ag", "4i", 0.3914, 0, 0.9245], ["Ag", "4i", 0.4674, 0, 0.7685], ["In", "4i", 0.2555, 0, 0.6057]], "relaxed_in": "r²SCAN", "starting_structure": "a calculated one from the Alexandria database"}, "ground_state": {"method": "r²SCAN", "program": "our DFT code", "energy_above_hull_meV_per_atom": 75, "magnetic_order": "ferromagnetic"}, "notes_on_the_results": {"notes": ["The remaining notes are on the crystal's structure and ground state.", "DFT often gives a metal weak moments that the real one lacks, so this one's may not be real."]}, "run_times": {"this_property": ["Our DFT code, r²SCAN single point with Bader charges (14 atoms, 288 k-points, spin-polarised): 2.9 min on 16 vCPUs (Intel Xeon)."]}}